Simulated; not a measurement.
{"formula": "HgCdS2", "space_group": "Pmn2_1", "property": "point defect", "of": {"defect": "Li on Cd's site"}, "method": {"name": "HSE06 supercell at one k-point, with the atoms held where r²SCAN+rVV10 left them after a search in PBEsol, and corrected for its size", "program": "VASP 6.6.1, with our DFT code for the band gap and the permittivities, and pydefect 0.10.1 for the correction", "known_error": "Only two deep acceptors' levels were checked, which were 0.06 and 0.13 eV deeper than measured."}, "notes": ["Charges from +1 to −1 were calculated, in a supercell of 48 atoms whose images lie 9.9 Å apart. There, at one mean-value k-point, away from Γ, VASP relaxed eight defect structures with PBEsol, and then, with r²SCAN+rVV10, the best at each charge that the defect held. A relaxation stops, often at its first step in the second functional, once it is predicted to gain under 4 meV more in the first or 8 meV in the second, and that gain is counted. One that runs out of steps may have up to 50 meV left. The size correction (after Kumagai and Oba) uses a static permittivity of 12.4 to 14.1 by axis.", "This Li has no valence electron left to give once the defect's charge is −1, so at +1 the further holes are on the host's atoms, some of which may have formed a new bond. Only the nearest neighbours are listed, so longer bonds may be left out.", "The remaining notes are on the crystal's structure and ground state.", "Without spin–orbit coupling, a narrow gap in r²SCAN+rVV10 of a compound of Sb, Te, Hg or Tl can be too wide as well as too narrow."], "structure": {"cell": {"a": 4.162, "b": 7.18, "c": 6.78}, "sites": [["Hg", "2a", 0, 0.0849, 0], ["Cd", "2a", 0, 0.4174, 0.4981], ["S", "2a", 0, 0.0846, 0.6222], ["S", "2a", 0, 0.4207, 0.1242]], "relaxed_in": "r²SCAN+rVV10", "starting_structure": "a calculated one from the Alexandria database"}, "values": {"host_band_gap_eV": 1.24, "stable_charges": [1, -1], "transition_levels": [{"charges": "+1/-1", "above_valence_band_eV": 0.39, "below_conduction_band_eV": 0.85}]}, "ground_state": {"method": "r²SCAN+rVV10", "program": "our DFT code", "energy_above_hull_meV_per_atom": 25, "magnetic_order": "none"}, "notes_on_the_results": {"notes": ["VASP then ran HSE06 on two of the defect's structures and on the perfect cell, with the atoms held. Those are the states that were stable in r²SCAN or might become so, and the hybrid hasn't tested any other charge. The valence-band top is the perfect cell's highest level, moved by r²SCAN's step from its k-point to the true top, and the gap of 1.2 eV is HSE06's by our DFT code. These values leave out spin–orbit coupling, which narrows the ground state's gap by 0.02 eV.", "As the Fermi level rises through the gap, the defect's charge goes from +1 to −1. (+1/−1) lies 0.39 eV above the valence-band top and 0.85 eV below the conduction-band bottom. It takes more than one electron at once (negative U), and there the charge 0 lies 0.35 eV higher by a hydrogen-like estimate.", "Counting from the valence-band top, the study from r²SCAN+rVV10's energies, in the same gap, has (+1/−1) at 0.26 eV.", "At a charge of −1, it has 4 S at 2.44 Å, where Cd had 4 S at 2.53 Å. At a charge of +1, it has 4 S at 2.29 to 2.40 Å, where Cd had 4 S at 2.53 Å, and lies 0.4 Å off the site, and 2 S atoms have moved 1.0 to 1.1 Å off their sites."]}, "run_times": {"this_property": ["Our DFT code, r²SCAN single point, 2 runs (8 atoms): 9 s (54 k-points) and 19 s (180 k-points) on 4 vCPUs (AMD EPYC).", "Our DFT code, r²SCAN single point with band energies (8 atoms, 128 k-points, bands at 142 k-points): 17 s on 16 vCPUs (AMD EPYC).", "Our DFT code, r²SCAN single point with band energies, 2 runs (8 atoms, bands at 4 k-points): 15 s (108 k-points) and 17 s (128 k-points) on 4 vCPUs (AMD EPYC).", "Our DFT code, HSE06 single point (8 atoms, 108 k-points): 58 s on 16 vCPUs (AMD EPYC).", "Our DFT code, r²SCAN DFPT Γ-point phonons, permittivity and Born charges with their ground state (8 atoms, 180 k-points, further k-points of its own for the field's response): 65 s on 16 vCPUs (AMD EPYC).", "pydefect, finite-size charge corrections, 9 runs: 2 s each on 4 vCPUs (AMD EPYC), summing to 18 s.", "Its runs, timed or not, include those on the perfect crystal, and the semilocal search for the defect's structures."]}}